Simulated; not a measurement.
{"fragment": "CpH", "formula": "C5H6", "abbreviations": {"CpH": "cyclopentadiene, C5H6"}, "face": "RuAl(110)", "about": "Part of a network of reactions for the thermal atomic layer deposition of RuAl on itself. The slab was cut from the crystal at rev-vdW-DF2's lattice (a = 2.993 Å), and is 6.3 Å thick, with its lowest 50% of atoms held and Al and Ru outermost. In rev-vdW-DF2 its surface energy is 42% above that of the lowest face that was tried, (100), at chemical potentials midway between those of the film's equilibria with its two neighbouring solids. In rev-vdW-DF2's tests of this slab with Cl, CO and an adatom, a finer k-mesh than the energies' moved an energy of adsorption by up to 0.007 eV (0.4%), a wider cell (where the site was the same) by 0.01 eV (0.6%), and more held layers by 0.05 eV (2.7%), where the percentages are of those energies' mean size. The clean slab has no moment in rev-vdW-DF2, but r²SCAN+rVV10 has a magnetic state that is 1 meV an atom lower, which isn't used.", "method": "Plane-wave PAW DFT. rev-vdW-DF2 made the structures and vibrations, from starts that learned potentials proposed, and r²SCAN+rVV10, optB88-vdW and RPBE are single points on those structures. optB88-vdW is close kin to rev-vdW-DF2, so their agreement shows little, and RPBE has no dispersion, so it binds large fragments too weakly. A star marks what is adsorbed. Each fragment is alone in its cell on a clean face, where a film that grows is crowded and rough. Energies are electronic, with no zero-point energy unless they say so. The slab is Al32Ru32, with its lowest 32 atoms held, in a cell of 1.01 nm² by 22.5 Å, with a dipole correction. Its k-mesh is 2×2 shifted for structures and 3×3 for energies, which are extrapolated from a Gaussian smearing of 0.2 eV. Each energy had a search for lower electronic states. rev-vdW-DF2's also tested for a magnet, and the other methods have spin only where it found one. Free molecules and solids were relaxed in rev-vdW-DF2 too, in cells and meshes of their own, and each method has one cutoff for them and the slab. Atoms count as bonded within 1.22 times the sum of their covalent radii plus 0.1 Å, and hollows of different stacking aren't told apart. Wavenumbers are with the slab held still, so by the reduced mass the stretch of a bond to one of its atoms is too low, by up to about half where that atom is much the lighter.", "search": "The learned potential PET-MAD relaxed 112 starts, which were made by docking it at random sites. It then tried 96 changes to the lowest. Another learned potential relaxed 144 more starts. DFT relaxed 5 of the proposed structures.", "known_errors": ["Against 9 binding energies of H, O and small molecules on Ru, Rh and Ir, derived from measurements, the mean absolute error was 0.33 eV (29% of the mean size) in rev-vdW-DF2, 0.49 (43%) in r²SCAN+rVV10, 0.33 (29%) in optB88-vdW and 0.29 (25%) in RPBE. In rev-vdW-DF2, all of them were too strong. RPBE's error is mostly that of NH₃ and two alkanes, which it binds too weakly or not at all. In rev-vdW-DF2, 7 differences between them of over 0.2 eV (0.61 on average) were 25% off, and 100% had the right sign. So rev-vdW-DF2 missed our pass mark (0.2 eV and 25%, with differences under 50% off and 85% right in sign). Trends between faces are barely tested. No measured case had a halogen, a precursor or a large ligand, or was on Mo or a compound.", "A random 75 early fragments were searched again, about three times as hard and from another seed. In rev-vdW-DF2 that found a state over 0.1 eV lower (3% of a mean formation energy) in 6 of them, by at most 0.8 eV. The larger ones among them had had about 50 to 65 starts on PET-MAD, where later ones have 112."], "first_starts_that_became_something_else_on_PET-MAD": {"cyclo[CCHCH2CHCH]* + H*": 2}, "adsorption_energy_eV": {"reaction": "CpH(g) → CpH*", "rev-vdW-DF2": -2.08, "r²SCAN+rVV10": -2.26, "optB88-vdW": -1.94, "RPBE": -0.83, "range": "1.43 eV, 80% of their mean size (0.32 eV without RPBE)", "signs": "agree"}, "formation_energy_eV": {"reaction": "5 CH4(g) → CpH* + 7 H2(g)", "rev-vdW-DF2": 3.92, "r²SCAN+rVV10": 4.5, "optB88-vdW": 4.03, "RPBE": 5.67, "range": "1.75 eV, 39% of their mean size (0.58 eV without RPBE)", "signs": "agree"}, "desorption": {"about": "Whole, by detailed balance with an ideal gas, assuming that every collision sticks with no barrier, on 15 sites a nm². It may react sooner. The adsorbate's atoms vibrate harmonically on a rigid slab, with imaginary modes and those under 50 cm⁻¹ raised to that, which understates the entropy of what is loosely bound.", "°C": [200, 300, 400], "rev-vdW-DF2_zero_point_change_on_adsorbing_eV": 0.03, "free_energy_of_adsorption_at_10_Pa_eV": {"rev-vdW-DF2": [-0.72, -0.44, -0.17], "r²SCAN+rVV10": [-0.9, -0.62, -0.35], "optB88-vdW": [-0.58, -0.3, -0.03], "RPBE": [0.53, 0.81, 1.08]}, "log10_rate_constant_per_s": {"rev-vdW-DF2": [-3.7, 0.1, 2.7], "r²SCAN+rVV10": [-5.6, -1.5, 1.3], "optB88-vdW": [-2.2, 1.3, 3.7], "RPBE": [9.7, 11.1, 12.0], "range": [15.3, 12.6, 10.7], "range_without_RPBE": [3.4, 2.8, 2.4]}}, "in_rev-vdW-DF2": {"bonded": "C to 1 Ru (×4)", "bonds_to_the_slab_Å": {"C1–Ru(s)": [2.26], "C3–Ru(s)": [2.26], "C5–Ru(s)": [2.21], "C10–Ru(s)": [2.21]}, "own_bonds_Å": {"C1–C3": 1.5, "C3–C5": 1.44, "C5–C7": 1.53, "C1–C10": 1.44, "C7–C10": 1.53}, "bader_charge_e": -0.54, "bader_charges_e": {"C1": -0.21, "C3": -0.21, "C5": -0.13, "C7": 0.02, "C10": -0.13}, "work_function_eV": {"clean": 4.91, "with_it": 4.3}, "d_band_centre_of_the_bonded_atoms_when_clean_eV": -0.83, "largest_move_of_a_slab_atom_Å": 0.18, "wavenumbers_cm-1": "72 111 131 256 326 337 451 552 695 712 791 810 858 887 906 944 947 963 1038 1046 1095 1197 1236 1271 1306 1354 1435 2846 2867 3050 3059 3070 3075", "poses_and_their_eV_above_it_on_the_structures_mesh": [["C to 1 Ru (×4)", 0.0], ["C to 1 Ru (×3); C to 2 Ru", 0.27], ["C to 1 Al and 1 Ru (×2); C to 1 Ru (×3); H to 1 Ru", 0.4]], "structure_Å": "C1 0.00 0.00 2.09; H2 -1.02 0.06 2.47; C3 0.87 1.22 2.09; H4 0.48 2.17 2.48; C5 2.23 0.81 2.27; H6 2.95 1.47 2.76; C7 2.21 -0.66 2.70; H8 2.26 -0.70 3.81; H9 3.07 -1.27 2.35; C10 0.83 -1.16 2.27; H11 0.43 -2.05 2.76; Ru(s) 0.24 -1.13 0.14; Ru(s) 2.01 1.37 0.15"}, "run_times": ["a search for a fragment's poses with the learned potential PET-MAD (75 atoms): 304 s on 16 vCPUs (Intel Xeon).", "relaxations with a learned potential, and not DFT (75 atoms): 23 s on one shared H100.", "rev-vdW-DF2 relaxation of a slab, 6 runs (64 to 75 atoms): 22 to 109 s each on 16 vCPUs (AMD EPYC, Intel Xeon).", "rev-vdW-DF2 single point on a slab, with a search for lower electronic states, 3 runs (64 to 75 atoms): 40 to 566 s each on 16 vCPUs (AMD EPYC, Intel Xeon).", "r²SCAN+rVV10 single point on a slab, with a search for lower electronic states, 2 runs (64 to 75 atoms): 60 to 97 s each on 16 vCPUs (AMD EPYC, Intel Xeon).", "optB88-vdW single point on a slab, with a search for lower electronic states, 2 runs (64 to 75 atoms): 37 to 61 s each on 16 vCPUs (AMD EPYC, Intel Xeon).", "RPBE single point on a slab, with a search for lower electronic states, 2 runs (64 to 75 atoms): 22 to 63 s each on 16 vCPUs (Intel Xeon).", "rev-vdW-DF2 force constants of an adsorbate by finite differences in the DFT code, 2 runs (75 atoms): 332 to 395 s each on 16 vCPUs (AMD EPYC)."]}